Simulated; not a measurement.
{"formula": "K2UTiN4", "space_group": "P2/m", "property": "refractive index and optical absorption", "method": {"name": "r²SCAN by independent particles, moved to HSE06's gap, without excitons, local fields, phonons or spin–orbit coupling", "program": "dft", "known_error": "In our tests on 54 crystals with direct gaps over 1.2 eV, it missed the refractive index measured below the gap by 3% on average, while Abbe numbers were about a quarter too high, and absorption near the edge was often only half the measured."}, "notes": ["The onsets share the error of HSE06's gap. In our three tests on gaps that end in an empty f level, HSE06 without spin–orbit coupling lay 0 to 1.1 eV above the measured optical gap.", "Coordinates of k are in the reciprocal axes of the conventional cell.", "The remaining notes are on the crystal's structure and ground state.", "In our tests against measurement, r²SCAN bound U₂N₃ too strongly, by 0.12 to 0.15 eV per atom, though it had UN's formation energy right.", "With spin–orbit coupling a gap in r²SCAN is usually too narrow, so it needn't be nearer the real one than the gap without."], "caution": "Some of these results are doubtful; see the notes after them.", "values": {"refractive_index_at_long_wavelengths": 2.64, "electronic_permittivity": 6.95, "refractive_index_at_589_nm": 2.94, "refractive_index_at_589_nm_by_polarisation": {"perpendicular to the ab plane": 2.35, "along b": 3.02, "along a": 3.36}, "birefringence_at_long_wavelengths": 0.709, "birefringence_at_589_nm": 1.01, "abbe_number": null, "onset_of_direct_absorption_at_1_per_μm_eV": 2.46, "onset_above_band_gap_eV": 0.66, "onset_of_direct_absorption_at_10_per_μm_eV": 2.77, "direct_absorption_at_589_nm_per_μm": 0.12, "efficiency_of_an_ideal_solar_cell_0.5_μm_thick_by_direct_absorption_percent": 11.5}, "structure": {"cell": {"a": 5.546, "b": 3.397, "c": 6.579, "beta": 106.01}, "sites": [["K", "1a", 0, 0, 0], ["K", "1e", 0.5, 0.5, 0], ["U", "1f", 0, 0.5, 0.5], ["Ti", "1g", 0.5, 0, 0.5], ["N", "2m", 0.2342, 0, 0.6648], ["N", "2n", 0.2753, 0.5, 0.3373]], "relaxed_in": "r²SCAN", "starting_structure": "a calculated one from the Alexandria database"}, "ground_state": {"method": "r²SCAN", "program": "dft", "energy_above_hull_meV_per_atom": 28, "magnetic_order": "none"}, "notes_on_the_results": {"notes": ["Every transition is moved up by 0.92 eV, which makes the least direct gap 1.95 eV, as in HSE06. The band gap in HSE06 is 1.79 eV, and without phonons nothing is absorbed between the two.", "The transition across r²SCAN's least direct gap, at the zone-boundary point k = (0.5, 0, −0.5), is forbidden or nearly so: its Kane energy 2|p|²/m is under 0.01 eV. No transition at that point up to 3.0 eV higher has a mean Kane energy of 1 eV.", "Direct absorption that is under 1 per μm, but can still matter in a thick piece, begins at the least direct gap of 1.95 eV.", "Some polarisation reaches 1 per μm at 2.22 eV, and at 2.51 eV all of them do, a spread of 0.29 eV. The first polarisation lies at 32° from a and the last along b, 90° apart.", "Up to 9 eV, the mean ε₂, smoothed by 0.1 eV, has peaks of 6.9 at 3.4 eV, 7.4 at 4.5 eV and 6.4 at 6.9 eV.", "Light of 589 nm lies above the direct gap, so the index there is the real part of a complex one, which we haven't tested and which can change fast with the wavelength. The mean index rises by 0.4171 from 656 to 486 nm, for an Abbe number of 4.7, which doesn't count, since the crystal absorbs at or near those wavelengths.", "Sunlight (AM1.5G) offers 19.8 mA/cm² above the band gap of 1.79 eV, of which a film 500 nm thick on a mirror, with no reflection at its front, absorbs 8.5 by direct transitions. With only the radiative loss of a perfect absorber with that gap, a film's efficiency would be 11.5%.", "With an empty 5f shell, the real absorption can begin far under HSE06's gap. UO₃'s begins about 1 eV under it (Wei et al., Chem. Sci. 16, 6744, 2025), and uranyl salts absorb from 2.5 eV (Skrodzki et al., Sci. Rep. 8, 11629, 2018), though our HSE06 gives UO₂F₂ a gap of 5.0 eV. If p, d or f levels of uranium form a band edge, spin–orbit coupling mixes them, which can brighten a weak or forbidden transition, though not one that parity forbids, and can shrink the spread between polarisations. r²SCAN misplaces the f levels of uranium, so the transitions from or to them are unreliable.", "Spin–orbit coupling, which is left out, narrows the band gap by 0.13 eV, but hardly changes the least direct one.", "The remaining notes are on the crystal's structure and ground state.", "At its size, the gap in r²SCAN is typically 20 to 40% too narrow, by our tests, and can be under half the real one."]}, "run_times": {"this_property": ["HSE06 single point (8 atoms, 128 k-points): 59 s on 16 vCPUs (Intel Xeon).", "r²SCAN single point with independent-particle optics (8 atoms, 280 k-points, 140-point k-mesh for the optics, 75 bands, k·p interpolation between the k-points): 60 s on 4 vCPUs (Intel Xeon).", "r²SCAN single point with independent-particle optics (8 atoms, 280 k-points, 1 k-point for the optics, 29 empty bands): 14 s on 4 vCPUs (AMD EPYC).", "Together these used 21 vCPU-minutes."]}}